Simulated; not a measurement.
{"formula": "TaVTe3", "space_group": "C2/m", "property": "electric field gradients and quadrupole couplings", "method": {"name": "r²SCAN+rVV10", "program": "dft", "known_error": "In our tests on 74 crystals, none a known magnet or with a U, 83 quadrupole couplings lay typically 10% from the measured ones, but small ones can be far off, and in four salts with nearly degenerate d orbitals Fe's Mössbauer splittings were mostly 1.6 to 3 times too large."}, "notes": ["The gradients are for atoms at rest. Vzz is the tensor's principal value of largest size. A coupling is the size of eQVzz/h, for the isotope's tabulated quadrupole moment Q (Stone, IAEA, INDC(NDS)-0833, 2021). A site's number counts its element's sites in the structure's order.", "Spin–orbit coupling is left out, which can move the gradients at and beside Ta and Te. In our tests it moved some heavy elements' by next to nothing, and Bi's in Bi₂Se₃ by over half.", "The gradients are those of the magnetic state, whose order, uneven filling of the orbitals or slight distortion can give a site a gradient or an asymmetry that the structure's symmetry forbids. Where it makes a site's atoms differ, the largest is given. An NQR line leaves out the hyperfine field of that order, which would split it.", "The remaining notes are on the crystal's structure and ground state.", "r²SCAN+rVV10 can give a metal moments that are too large, or that the real one lacks, and can choose the wrong order."], "caution": "Some of these results are doubtful; see the notes after them.", "values": {"sites": {"Ta": {"Vzz_1e21_V_per_m2": -23.0, "asymmetry": 0.44, "isotope": "181Ta", "quadrupole_coupling_size_MHz": 1760, "highest_NQR_line_MHz": 370}, "V": {"Vzz_1e21_V_per_m2": 3.27, "asymmetry": 0.48, "Vzz_axis": "along b", "isotope": "51V", "quadrupole_coupling_size_MHz": 4.11, "highest_NQR_line_MHz": 0.859}, "Te1": {"Vzz_1e21_V_per_m2": 10.8, "asymmetry": 0.14}, "Te2": {"Vzz_1e21_V_per_m2": 16.3, "asymmetry": 0.21}, "Te3": {"Vzz_1e21_V_per_m2": 11.5, "asymmetry": 0.95}}}, "structure": {"cell": {"a": 14.612, "b": 3.473, "c": 12.592, "beta": 126.2}, "sites": [["Ta", "4i", 0.0873, 0, 0.1427], ["V", "4i", 0.2625, 0, 0.6157], ["Te", "4i", 0.0861, 0, 0.3628], ["Te", "4i", 0.3233, 0, 0.3042], ["Te", "4i", 0.3939, 0, 0.0245]], "relaxed_in": "r²SCAN+rVV10", "starting_structure": "a calculated one, made by putting other elements into a structure from the Materials Project or the Crystallography Open Database and relaxing it with the learned potential PET-OMat"}, "ground_state": {"method": "r²SCAN+rVV10", "program": "dft", "energy_above_hull_meV_per_atom": 91, "magnetic_order": "antiferromagnetic"}, "notes_on_the_results": {"notes": ["By Löwdin's projections, V's d orbitals hold 3.95 electrons, and dxy + dx²−y² − (dxz + dyz)/2 − dz² is +0.17, with z along the axis of Vzz. These counts move charge from anions to cations, so they compare only between sites with like neighbours, and to about 0.03 electron. A positive imbalance makes Vzz more positive, but uneven p orbitals, which aren't counted, often outweigh it.", "At Ta, Te1, Te2 and Te3, a coarser mesh of k-points may change the gradient by up to a quarter, or by 0.04 × 10²¹ V/m² where it is small.", "Where the asymmetry is near 1, Vzz's sign and axis say little.", "The remaining notes are on the crystal's structure and ground state.", "The ground state's bands, in r²SCAN+rVV10, touch or overlap only slightly, and that functional can close a real gap.", "Spin–orbit coupling takes the ground state's density of states at the Fermi level from 0.13 to 0.16 per eV per atom."]}, "run_times": {"this_property": ["r²SCAN+rVV10 single point with electric field gradients, 2 runs (20 atoms, spin-polarised): 2.4 min (168 k-points) and 4.3 min (360 k-points) on 16 vCPUs (AMD EPYC).", "r²SCAN+rVV10 single point (20 atoms, 200 k-points, spin-polarised): 3.9 min on 16 vCPUs (AMD EPYC).", "Together these used 2.9 vCPU-hours."]}}